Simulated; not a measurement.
{"material": "amorphous SiO₂/largely crystalline HfO₂ with an oxide layer of 75% Ti and 25% Ta", "family": "dipole layers between amorphous silica and largely crystalline hafnia", "design": {"dopant": "Ti", "codopant": "Ta", "share": 25}, "added_cations_1e14_per_cm2": {"Ta": 1.81, "Ti": 5.44}, "method": "Learned potentials made this structure. NEP89 quenched the two films, and PET-MAD relaxed them, and then, with every mass set to 25 u, melted the middle of the stack at 5000 K, held it at 3200 K for 4.5 ps, cooled it to 1400 K in 9 ps and then to 100 K, and relaxed it. r²SCAN at 500 eV (PAW, Γ point, dipole correction) then relaxed it for up to 12 steps, towards 0.12 eV/Å. Atoms tagged 0 stayed where the potentials put them, and those tagged 2 moved as one body. The undoped stacks' and crystalline oxides' values were calculated beforehand in the DFT code, with the same PAW files. A threshold shift is the vacuum step of a blank, which is the same stack with a layer of HfO₂, less this stack's.", "check_against_measurements": "This method missed its check: for six elements, differences between mean shifts were 0.32 V off, where 0.25 was allowed and predicting no change gives 0.44. That supports a large change's direction, and not its size. The other quantities are unchecked. Measured with Ti alone, in other stacks: about +0.25 V for 1 nm of its oxide (Maeng et al., Applied Physics Letters 96, 082905, 2010).", "limits": "There is no silicon channel, gate metal or fixed charge, and the layer was put at the interface by hand. The potentials have no explicit long-range electrostatics. PET-MAD's energies favour large dipoles more than r²SCAN's do, so it probably exaggerates differences between layers. The slab's free faces can set its gap. The melt's height is fixed by an assumed volume for each oxide, which the added thickness mostly repeats.", "note": "This is one small glass. Its step scatters from glass to glass by 0.6 to 1.2 V, depending on the layer, so only the mean of many is a prediction. A state's shares are as the DFT code divides it among the atoms, and another division would give other shares.", "zero_of_the_shifts": "The blank only adds HfO₂ to HfO₂, which should shift nothing, yet its vacuum step lies 0.26 ± 0.05 V from that of the stack with no layer, for an unknown cause. So the zero of these shifts is unsure by about that much, and those from the blank were mostly more negative than the measured ones.", "threshold_shift_of_all_cells_V": {"mean": -0.002, "standard_error": 0.066, "cells": 128, "mean_from_the_stack_with_no_layer": 0.263}, "r2SCAN": {"vacuum_step_hafnia_less_silica_eV": -1.194, "slab_gap_eV": 2.871, "highest_filled_state_shares": {"O": 0.96, "Si": 0.0, "Hf": 0.04, "Ti": 0.0, "Ta": 0.0}, "lowest_empty_state_shares": {"O": 0.22, "Si": 0.0, "Hf": 0.04, "Ti": 0.73, "Ta": 0.01}, "threshold_shift_V": -0.356, "largest_force_left_eV_per_angstrom": 0.112, "dopants": {"Ta": {"effective_coordination_number": 4.55, "oxygen_bond_angstrom": 1.905, "share_of_its_oxygens_on_Si": 0.2, "share_of_its_oxygens_on_Hf": 0.6}, "Ti": {"effective_coordination_number": 4.53, "oxygen_bond_angstrom": 1.878, "share_of_its_oxygens_on_Si": 0.27, "share_of_its_oxygens_on_Hf": 0.65}}, "Si_O_Si_bridges": 42, "oxygens_on_one_Si": 12, "O_O_bonds": 0}, "structure_from_the_learned_potentials": {"cell_angstrom": [10.5, 10.5, 29.0], "elements": "O O Si O O O O O O O Si O O O Si Si O O Si Si O O Si Si O O Si O Si Si O Si Si Si Si Si O Si Si O Si O Si O O O O O Si O O O O O O Si O O O O O O O Si O O Si O O O O O Hf O O Hf O O O O O Hf Hf Hf O Hf O O O O Hf O O O Hf O O Hf Hf O O O O O O O Hf O O O Hf Hf Hf O O O O O O O O Hf O O O Hf Hf Hf O Hf O Hf O O Hf O O O O Hf Hf Hf O O O O Ti Ti O O O O Ta O O Ti Ti O O Ti O O O O O O Ta Ti O", "tags": "0101110100101101000010010111110001110000000001010000111101111101111110002112122122111122222122111122112112122111211221212211211212222112112212211111111111111111111111111", "positions_angstrom": [[8.918, 8.432, 8.234], [0.358, 0.755, 13.497], [9.775, 1.052, 7.001], [8.14, 10.0, 10.048], [9.588, 7.681, 10.822], [5.787, 0.176, 10.833], [4.837, 8.443, 7.832], [1.3, 8.397, 12.303], [6.283, 1.078, 8.448], [0.777, 1.049, 6.413], [4.972, 8.015, 13.49], [5.702, 6.305, 5.404], [0.445, 9.206, 9.735], [4.472, 6.562, 9.728], [7.134, 6.383, 6.276], [1.825, 7.764, 13.71], [3.78, 4.45, 5.149], [2.109, 9.531, 5.288], [1.842, 8.138, 6.13], [5.511, 2.351, 7.802], [2.751, 1.066, 14.574], [2.535, 3.349, 7.103], [4.111, 5.93, 5.8], [8.57, 3.353, 10.243], [6.579, 3.515, 7.58], [1.21, 8.457, 15.075], [0.387, 1.57, 9.846], [1.606, 3.133, 16.937], [0.748, 7.985, 10.809], [9.305, 8.904, 9.709], [4.159, 5.885, 7.424], [8.142, 3.76, 7.302], [2.794, 3.078, 8.672], [5.218, 4.944, 14.374], [3.053, 5.84, 10.218], [7.508, 3.8, 12.861], [8.94, 2.442, 6.701], [2.239, 0.499, 5.986], [9.228, 8.556, 6.644], [8.087, 7.658, 5.874], [5.133, 6.892, 8.267], [8.111, 5.044, 6.277], [3.501, 2.99, 5.838], [4.367, 2.756, 8.871], [4.866, 2.257, 6.328], [0.902, 0.714, 11.086], [2.849, 6.98, 5.481], [7.975, 4.334, 11.398], [3.508, 9.333, 8.162], [3.264, 0.193, 7.268], [6.653, 6.576, 7.818], [2.259, 8.384, 7.699], [4.984, 8.441, 11.926], [1.777, 6.895, 10.203], [3.276, 5.416, 11.742], [4.474, 9.796, 11.135], [0.204, 7.961, 6.186], [2.565, 4.52, 9.411], [7.598, 2.074, 10.296], [1.622, 6.214, 13.769], [3.492, 0.006, 12.169], [9.986, 5.821, 15.599], [8.663, 4.085, 8.813], [6.982, 0.655, 9.874], [3.619, 9.585, 9.756], [6.053, 8.847, 14.383], [6.931, 8.523, 15.747], [1.75, 1.999, 9.127], [8.118, 2.279, 12.976], [9.102, 10.183, 6.391], [2.8, 1.732, 5.056], [9.939, 0.973, 8.62], [10.28, 8.057, 23.518], [10.36, 1.078, 18.385], [6.437, 0.007, 18.569], [6.779, 2.809, 23.52], [4.705, 3.011, 16.709], [1.532, 4.102, 23.892], [3.28, 1.334, 22.13], [0.48, 3.643, 13.552], [10.278, 9.308, 21.934], [3.28, 2.808, 23.518], [1.571, 10.013, 18.633], [10.06, 7.48, 19.823], [4.23, 10.346, 16.301], [6.884, 1.75, 19.734], [8.53, 1.663, 23.944], [3.28, 6.585, 22.132], [6.781, 6.584, 22.132], [8.528, 9.352, 23.892], [8.53, 5.472, 22.419], [8.58, 0.602, 20.267], [10.28, 6.586, 22.128], [1.528, 1.661, 23.942], [0.278, 7.236, 16.65], [8.276, 8.465, 19.524], [1.437, 8.302, 19.866], [10.251, 2.207, 20.15], [3.28, 8.058, 23.519], [5.029, 1.662, 23.944], [1.651, 0.068, 16.632], [8.057, 1.666, 17.846], [10.279, 1.335, 22.132], [4.98, 6.02, 20.401], [5.204, 6.446, 13.736], [5.03, 6.912, 23.944], [1.739, 4.522, 18.488], [6.779, 9.307, 21.936], [10.279, 4.059, 21.938], [7.747, 7.165, 15.472], [6.616, 7.146, 19.959], [8.552, 10.122, 18.218], [6.781, 8.057, 23.519], [1.715, 5.798, 20.141], [10.337, 8.904, 17.999], [5.025, 4.103, 23.893], [8.526, 4.104, 23.894], [3.733, 4.346, 14.537], [6.78, 1.335, 22.132], [5.054, 1.299, 20.426], [8.532, 6.911, 23.944], [5.03, 0.222, 22.419], [3.149, 8.775, 18.148], [1.536, 0.629, 20.357], [3.279, 4.058, 21.934], [3.239, 2.112, 20.082], [2.344, 4.439, 13.157], [1.528, 0.222, 22.417], [8.359, 4.136, 17.023], [5.029, 5.472, 22.42], [5.029, 9.352, 23.892], [8.528, 0.223, 22.419], [6.779, 4.057, 21.936], [6.403, 3.574, 18.894], [3.303, 7.176, 19.554], [1.528, 9.352, 23.89], [5.83, 8.297, 16.941], [5.987, 5.047, 15.83], [3.28, 9.306, 21.935], [10.28, 2.808, 23.52], [3.081, 1.911, 16.537], [1.529, 5.472, 22.42], [1.528, 6.912, 23.944], [7.999, 9.582, 16.356], [8.319, 4.556, 14.04], [8.437, 3.163, 20.129], [8.288, 4.663, 18.91], [8.258, 5.426, 15.616], [4.039, 5.982, 18.013], [1.702, 6.26, 17.404], [10.182, 3.803, 18.626], [3.649, 3.708, 18.889], [9.859, 2.233, 13.784], [10.073, 2.814, 10.552], [8.498, 5.933, 20.359], [9.524, 2.552, 17.272], [4.962, 9.512, 17.925], [5.963, 3.994, 13.259], [5.097, 8.395, 19.559], [2.719, 9.92, 15.357], [6.832, 5.905, 18.361], [2.545, 2.669, 12.167], [3.402, 8.358, 14.027], [3.179, 1.006, 18.41], [9.59, 2.005, 15.588], [1.498, 3.128, 20.088], [5.229, 4.555, 17.716], [2.044, 1.044, 12.494], [9.707, 6.372, 18.247]]}, "structure_after_r2SCAN": {"cell_angstrom": [10.5, 10.5, 29.0], "elements": "O O Si O O O O O O O Si O O O Si Si O O Si Si O O Si Si O O Si O Si Si O Si Si Si Si Si O Si Si O Si O Si O O O O O Si O O O O O O Si O O O O O O O Si O O Si O O O O O Hf O O Hf O O O O O Hf Hf Hf O Hf O O O O Hf O O O Hf O O Hf Hf O O O O O O O Hf O O O Hf Hf Hf O O O O O O O O Hf O O O Hf Hf Hf O Hf O Hf O O Hf O O O O Hf Hf Hf O O O O Ti Ti O O O O Ta O O Ti Ti O O Ti O O O O O O Ta Ti O", "tags": "0101110100101101000010010111110001110000000001010000111101111101111110002112122122111122222122111122112112122111211221212211211212222112112212211111111111111111111111111", "positions_angstrom": [[8.918, 8.432, 8.234], [0.2, 0.86, 13.471], [9.775, 1.052, 7.001], [8.123, 10.006, 10.043], [9.561, 7.693, 10.828], [5.766, 0.185, 10.836], [4.837, 8.443, 7.832], [1.222, 8.458, 12.323], [6.283, 1.078, 8.448], [0.777, 1.049, 6.413], [4.793, 8.15, 13.56], [5.702, 6.305, 5.404], [0.429, 9.209, 9.73], [4.456, 6.568, 9.729], [7.134, 6.383, 6.276], [1.696, 7.877, 13.771], [3.78, 4.45, 5.149], [2.109, 9.531, 5.288], [1.842, 8.138, 6.13], [5.511, 2.351, 7.802], [2.56, 1.208, 14.561], [2.535, 3.349, 7.103], [4.111, 5.93, 5.8], [8.524, 3.379, 10.257], [6.579, 3.515, 7.58], [1.018, 8.571, 15.107], [0.35, 1.604, 9.853], [1.438, 3.508, 16.898], [0.717, 8.003, 10.822], [9.291, 8.909, 9.711], [4.159, 5.885, 7.424], [8.142, 3.76, 7.302], [2.794, 3.078, 8.672], [5.045, 5.066, 14.378], [3.03, 5.856, 10.219], [7.397, 4.051, 12.861], [8.94, 2.442, 6.701], [2.239, 0.499, 5.986], [9.228, 8.556, 6.644], [8.087, 7.658, 5.874], [5.133, 6.892, 8.267], [8.111, 5.044, 6.277], [3.501, 2.99, 5.838], [4.367, 2.756, 8.871], [4.866, 2.257, 6.328], [0.822, 0.71, 11.082], [2.849, 6.98, 5.481], [7.887, 4.409, 11.35], [3.508, 9.333, 8.162], [3.264, 0.193, 7.268], [6.653, 6.576, 7.818], [2.259, 8.384, 7.699], [4.829, 8.54, 11.994], [1.754, 6.916, 10.226], [3.202, 5.435, 11.755], [4.404, 9.882, 11.146], [0.204, 7.961, 6.186], [2.57, 4.535, 9.398], [7.573, 2.079, 10.334], [1.565, 6.319, 13.83], [3.443, 0.188, 12.128], [9.852, 5.951, 15.705], [8.663, 4.085, 8.813], [6.965, 0.662, 9.883], [3.595, 9.608, 9.753], [5.897, 8.956, 14.444], [6.729, 8.746, 15.85], [1.731, 2.033, 9.162], [7.996, 2.546, 13.111], [9.102, 10.183, 6.391], [2.8, 1.732, 5.056], [9.939, 0.973, 8.62], [9.924, 8.401, 23.545], [10.0, 1.29, 18.396], [6.128, 0.237, 18.659], [6.423, 3.153, 23.547], [4.436, 3.23, 16.812], [1.176, 4.446, 23.919], [2.923, 1.678, 22.158], [0.31, 3.792, 13.626], [9.922, 9.652, 21.961], [2.924, 3.151, 23.545], [1.244, 10.329, 18.636], [9.817, 7.686, 19.873], [3.983, 10.625, 16.379], [6.544, 2.038, 19.763], [8.174, 2.007, 23.971], [2.923, 6.928, 22.159], [6.425, 6.928, 22.159], [8.172, 9.696, 23.919], [8.174, 5.815, 22.446], [8.245, 0.896, 20.299], [9.924, 6.93, 22.155], [1.172, 2.005, 23.969], [-0.01, 7.488, 16.706], [7.992, 8.69, 19.565], [1.126, 8.641, 19.885], [9.918, 2.461, 20.15], [2.924, 8.402, 23.546], [4.673, 2.005, 23.971], [1.362, 0.316, 16.606], [7.662, 1.902, 17.869], [9.923, 1.679, 22.159], [4.625, 6.302, 20.397], [4.965, 6.575, 13.775], [4.674, 7.255, 23.971], [1.344, 4.766, 18.51], [6.423, 9.651, 21.963], [9.923, 4.402, 21.965], [7.69, 7.45, 15.713], [6.266, 7.41, 19.975], [8.248, 10.35, 18.306], [6.425, 8.4, 23.546], [1.257, 6.129, 20.183], [10.029, 9.126, 18.0], [4.669, 4.446, 23.92], [8.17, 4.448, 23.921], [3.589, 4.372, 14.521], [6.424, 1.678, 22.159], [4.701, 1.602, 20.425], [8.176, 7.255, 23.971], [4.673, 0.565, 22.446], [2.836, 9.106, 18.136], [1.182, 0.95, 20.376], [2.923, 4.402, 21.961], [2.901, 2.451, 20.105], [2.196, 4.531, 13.155], [1.172, 0.566, 22.444], [8.042, 4.375, 17.006], [4.673, 5.816, 22.447], [4.673, 9.696, 23.919], [8.172, 0.567, 22.446], [6.423, 4.4, 21.963], [6.085, 3.859, 18.945], [2.914, 7.436, 19.429], [1.172, 9.696, 23.917], [5.588, 8.514, 16.997], [5.766, 5.223, 15.847], [2.924, 9.65, 21.962], [9.924, 3.152, 23.547], [2.818, 2.186, 16.515], [1.173, 5.816, 22.447], [1.172, 7.255, 23.971], [7.697, 9.9, 16.422], [8.101, 5.026, 13.944], [8.121, 3.443, 20.141], [7.989, 4.963, 18.93], [8.098, 5.67, 15.624], [3.818, 6.314, 17.906], [1.44, 6.691, 17.653], [9.862, 3.973, 18.579], [3.295, 4.086, 18.943], [9.744, 2.342, 13.844], [10.029, 2.842, 10.575], [8.156, 6.191, 20.386], [9.099, 2.764, 17.271], [4.705, 9.745, 17.965], [5.837, 4.167, 13.253], [4.73, 8.647, 19.563], [2.499, 10.114, 15.428], [6.545, 6.17, 18.383], [2.348, 2.771, 12.147], [3.239, 8.534, 14.104], [2.774, 1.373, 18.419], [9.435, 2.13, 15.646], [1.147, 3.449, 20.12], [4.937, 4.833, 17.733], [1.927, 1.131, 12.493], [9.41, 6.548, 18.296]]}, "run_times": ["melt and quench of 2 cells with the learned potential PET-MAD, 64 runs (169 atoms): 2,321 to 8,262 s each on 4 vCPUs (AMD EPYC, Intel Xeon).", "r²SCAN relaxation, 128 runs (169 atoms): 108 to 1,834 s each on 16 vCPUs (AMD EPYC, Intel Xeon).", "HSE06 single point, 4 runs (169 atoms): 456 to 996 s each on 16 vCPUs (AMD EPYC, Intel Xeon)."]}